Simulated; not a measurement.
{"formula": "Sc6FeSb2", "space_group": "P-62m", "property": "magnetic ground state among collinear orders", "method": {"name": "r²SCAN", "program": "dft", "known_error": "On metals of V to Ni other than oxides and halides in our tests, it told rightly whether a magnet has a net moment or is an antiferromagnet in 82 of 96, made strong magnets' net moments 14% too large on average, and gave moments to 13 of 22 that have no magnetic order."}, "notes": ["The moments are spins alone, and a site's is that within a sphere whose radius is about 0.4 of its atom's shortest bond.", "A label such as Sc1 counts that element's sites, in the structure's order.", "The values with spin–orbit coupling rest on a further run, with no atom moved and the spins started along c. All the others leave it out.", "The polarisation is averaged over about 0.1 eV.", "Moments that are too large can reverse the polarisation's sign, as they do in iron.", "r²SCAN puts the magnetic metals Cr, Fe and Co too low in energy beside many of their compounds, so one that has been made can seem unstable, most of all where that element is among its competing phases.", "In our tests r²SCAN made most magnetic metals' net moments too large, a few by over half. A weak moment can be several times too large, and even a large one may not be real."], "caution": "Some of these results are doubtful; see the notes after them.", "structure": {"cell": {"a": 7.645, "c": 3.948}, "sites": [["Sc", "3f", 0.3917, 0, 0], ["Sc", "3g", 0.7637, 0, 0.5], ["Fe", "1a", 0, 0, 0], ["Sb", "2d", "1/3", "2/3", 0.5]], "relaxed_in": "r²SCAN", "starting_structure": "a measured one from the Crystallography Open Database"}, "values": {"magnetic_order": "ferromagnetic", "kind_of_order_is_decided_in_this_method": true, "net_moment_μB_per_formula_unit": 0.78, "magnetisation_T": 0.045, "site_moments_μB": {"Sc1": -0.06, "Sc2": -0.22, "Fe": 2.38}, "spin_polarisation_at_fermi_level_percent": 56, "with_spin_orbit": {"sizes_of_spin_moments_μB": {"Sc": {"from": 0.06, "to": 0.22}, "Fe": 2.37}, "net_spin_moment_μB_per_formula_unit": 0.76}, "without_it_on_the_same_k_points": {"sizes_of_spin_moments_μB": {"Sc": {"from": 0.06, "to": 0.22}, "Fe": 2.38}, "net_spin_moment_μB_per_formula_unit": 0.77}, "list_of_orders": [{"order": "parallel spins", "energy_meV_per_magnetic_atom": 0}, {"order": "spins opposed in none of the Fe–Fe pairs at 3.95 Å and 1/3 at 7.64 Å", "energy_meV_per_magnetic_atom": 6.5}, {"order": "spins opposed in none of the Fe–Fe pairs at 3.95 Å and 2/3 at 7.64 Å", "energy_meV_per_magnetic_atom": 19.5}, {"order": "spins opposed in all of the Fe–Fe pairs at 3.95 Å and 2/3 at 7.64 Å", "energy_meV_per_magnetic_atom": 55}]}, "ground_state": {"method": "r²SCAN", "program": "dft", "energy_above_hull_meV_per_atom": 19}, "notes_on_the_results": {"notes": ["By their coarse meshes of k-points, the list's energies can be several meV off.", "This is the lowest state found from ten collinear starts. The list's distances and energies, per Fe, are from rougher runs with fewer k-points, on the structure relaxed from parallel spins. With the full k-points, and relaxed only where that promised a gain, the best other state lies 6.3 meV per Fe higher. The list leaves out further states, from +74 up."]}}